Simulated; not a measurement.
{"formula": "TaCo2Ir", "space_group": "I-4m2", "property": "relaxed structure and formation energy", "method": {"name": "r²SCAN", "program": "dft", "known_error": "On magnetic metals in our tests, it missed measured formation enthalpies by 0.08 eV per atom and volumes by 2% on average. Its competing phases and elements may have used any of our builds. Put on one zero, their energies agreed within 0.13 meV per atom in nine of ten, but about one magnetic run in fifty ended in another state."}, "notes": ["A learned potential took the relaxation's first steps, and DFT finished it. No distortion of lower symmetry was looked for, except any that an order of spins or orbitals brings, so the crystal may be unstable against one.", "The values with spin–orbit coupling rest on a further run, with no atom moved and the spins started along c. All the others leave it out.", "The hull is built from a list of measured and predicted phases of these elements, in the same method. Most of those were relaxed by a learned potential and then loosely by DFT, which in a few left the potential's cell as it was.", "In our tests the cohesive energies of 22 transition metals missed by 0.4 eV per atom on average, and a compound carries its elements' errors in proportion.", "The states at the Fermi level are averaged over about 0.1 eV.", "A label such as Co1 counts that element's sites, in the structure's order.", "The formation energy is relative to bcc Ta, ferromagnetic fcc Co (lower in r²SCAN than its usual form) and fcc Ir.", "r²SCAN puts the magnetic metals Cr, Fe and Co too low in energy beside many of their compounds, so one that has been made can seem unstable, most of all where that element is among its competing phases. In our tests, the formation energies of CoSb, Co₂P, Zr₂Co, HfCo₂, FeGe, FeSi and Cr₃Si lay about 0.1 to 0.2 eV per atom above measured ones, but those of Pt's alloys with Cr or Fe (CrPt₃, FePt, FePt₃ and Fe₃Pt) lay about as far below.", "r²SCAN can give a metal moments that are too large, or that the real one lacks, and can choose the wrong order."], "values": {"formation_energy_eV_per_atom": -0.273, "energy_above_hull_meV_per_atom": 53, "cohesive_energy_eV_per_atom": 6.41, "band_gap_eV": 0.0, "states_at_fermi_level_per_eV_per_atom": 0.77, "unenhanced_sommerfeld_coefficient_mJ_per_K2_per_mol_of_atoms": 1.82, "density_g_per_cm3": 15.32, "volume_Å3_per_atom": 13.31, "magnetic_order": "ferromagnetic", "kind_of_order_is_decided_in_this_method": true, "net_moment_μB_per_formula_unit": 2.64, "formation_energy_with_spin_orbit_eV_per_atom": -0.281, "band_gap_with_spin_orbit_eV": 0.0, "states_at_fermi_level_with_spin_orbit_per_eV_per_atom": 0.77, "dimensions_of_bonding": 3, "is_polar": false, "nearest_neighbours_Å": {"Co–Ir": 2.65, "Ta–Co": 2.65}, "neighbours": {"Ta": "8 Co (4 at 2.65 and 4 at 2.67 Å) and 4 Ir at 2.67 Å [cuboctahedron]", "Co1": "4 Ta at 2.65 Å, 4 Co at 2.67 Å and 4 Ir at 2.67 Å [cuboctahedron]", "Co2": "4 Ir at 2.65 Å, 4 Ta at 2.67 Å and 4 Co at 2.67 Å [cuboctahedron]", "Ir": "8 Co (4 at 2.65 and 4 at 2.67 Å) and 4 Ta at 2.67 Å [cuboctahedron]"}, "shortest_distances_of_other_pairs_Å": {"Ta–Ta": 3.74, "Ir–Ir": 3.74}, "lowest_mixture_of_other_formulas": [{"formula": "TaIr", "space_group": "Cmcm", "share_of_atoms": 0.5, "formation_energy_eV_per_atom": -0.652, "structure_is_by_analogy": true}, {"formula": "Co", "share_of_atoms": 0.5}], "energy_above_that_mixture_meV_per_atom": 53}, "structure": {"cell": {"a": 3.745, "c": 7.592}, "sites": [["Ta", "2a", 0, 0, 0], ["Co", "2b", 0, 0, 0.5], ["Co", "2c", 0, 0.5, 0.25], ["Ir", "2d", 0, 0.5, 0.75]], "relaxed_in": "r²SCAN", "before_relaxation": {"source": "a calculated one from the Alexandria database", "space_group": "I-4m2", "cell": {"a": 3.757, "c": 7.621}, "sites": [["Ta", "2a", 0, 0, 0], ["Co", "2b", 0, 0, 0.5], ["Co", "2c", 0, 0.5, 0.25], ["Ir", "2d", 0, 0.5, 0.75]]}}, "notes_on_the_results": {"notes": ["Another structure of this formula, one from Alexandria in space group P4/mmm, lies 41 meV per atom below the crystal. That structure has a formation energy of −0.314 eV per atom and 13.0 Å³ per atom, and is listed with 4 atoms in its primitive cell. On its own mesh of k-points, that structure's gap is zero in r²SCAN.", "The TaIr in the mixture lies 11 meV per atom below a measured form, which is in space group Pmma (COD 1523600)."]}, "run_times": {"relaxation_and_ground_state": ["The learned potential PET-OMat, first guess at the structure, which DFT may not use (4 atoms): 12 s on 4 vCPUs (AMD EPYC).", "r²SCAN single point, 6 runs: from 9 s (4 atoms, 864 k-points, light settings) to 83 s (16 atoms, 216 k-points, spin-polarised, light settings) on 4 vCPUs (Intel Xeon), summing to 2.4 min.", "r²SCAN single point, 8 runs (spin-polarised): from 9 s (16 atoms, 216 k-points, light settings) to 75 s (16 atoms, 440 k-points) on 16 vCPUs, summing to 4.2 min.", "r²SCAN relaxation (4 atoms, 800 k-points, spin-polarised, 5 steps): 33 s on 4 vCPUs (Intel Xeon).", "r²SCAN relaxation, 6 runs (spin-polarised): from 25 s (4 atoms, 3,888 k-points, 7 steps) to 3.0 min (8 atoms, 810 k-points, 13 steps) on 16 vCPUs (Intel Xeon), summing to 7.8 min.", "r²SCAN single point (4 atoms, 864 k-points, spin-polarised, light settings): 2.7 min on 4 vCPUs (Intel Xeon).", "r²SCAN single point with band energies (4 atoms, 3,888 k-points, bands at 336 k-points, spin-polarised): 25 s on 16 vCPUs (Intel Xeon).", "r²SCAN single point with density of states (4 atoms, 15×15×15 k-mesh, spin-polarised): 22 s on 16 vCPUs (Intel Xeon).", "r²SCAN+SOC single point with density of states (4 atoms, 15×15×15 k-mesh): 47 s on 16 vCPUs (Intel Xeon).", "Together these used 4.0 vCPU-hours."]}}